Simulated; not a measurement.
{"formula": "BaAs", "space_group": "P-62m", "property": "relaxed structure and formation energy", "method": {"name": "r²SCAN+rVV10", "program": "dft", "known_error": "On compounds with a large volume per atom in our tests, it missed measured formation enthalpies by 0.06 eV per atom and volumes by 1.7% on average. Its competing phases and elements may have used any of our builds. Put on one zero, their energies agreed within 0.13 meV per atom in nine of ten, but about one magnetic run in fifty ended in another state."}, "notes": ["A learned potential took the relaxation's first steps, and DFT finished it. No distortion of lower symmetry was looked for, except any that an order of spins or orbitals brings, so the crystal may be unstable against one.", "The hull is built from a list of measured and predicted phases of these elements, in the same method. Most of those were relaxed by a learned potential and then loosely by DFT, which in a few left the potential's cell as it was.", "A label such as Ba1 counts that element's sites, in the structure's order.", "The formation energy is relative to bcc Ba and grey As.", "Our list of phases has no other structure of this formula, so none was compared."], "caution": "Some of these results are doubtful; see the notes after them.", "structure": {"cell": {"a": 8.707, "c": 6.535}, "sites": [["Ba", "3f", 0.3066, 0, 0], ["Ba", "3g", 0.6424, 0, 0.5], ["As", "2e", 0, 0, 0.3108], ["As", "4h", "1/3", "2/3", 0.1951]], "relaxed_in": "r²SCAN+rVV10", "before_relaxation": {"source": "a calculated one, made by putting other elements into a structure from the Materials Project or the Crystallography Open Database and relaxing it with the learned potential PET-OMat", "space_group": "P-62m", "cell": {"a": 8.814, "c": 6.606}, "sites": [["Ba", "3f", 0.3096, 0, 0], ["Ba", "3g", 0.645, 0, 0.5], ["As", "2e", 0, 0, 0.3099], ["As", "4h", "1/3", "2/3", 0.1966]]}}, "values": {"formation_energy_eV_per_atom": -1.303, "energy_above_hull_meV_per_atom": 1, "cohesive_energy_eV_per_atom": 3.95, "band_gap_eV": 0.59, "gap_is_direct": false, "least_direct_gap_eV": 0.68, "density_g_per_cm3": 4.93, "volume_Å3_per_atom": 35.75, "magnetic_order": "none", "dimensions_of_bonding": 3, "is_polar": false, "nearest_neighbours_Å": {"As–As": 2.47, "Ba–As": 3.28}, "neighbours": {"Ba1": "6 As (4 at 3.28 and 2 at 3.35 Å)", "Ba2": "6 As (2 at 3.35 and 4 at 3.44 Å)", "As1": "1 As at 2.47 Å and 6 Ba at 3.35 Å", "As2": "1 As at 2.55 Å and 6 Ba (3 at 3.28 and 3 at 3.44 Å)"}, "lowest_mixture_of_other_formulas": [{"formula": "Ba5As4", "space_group": "Cmce", "share_of_atoms": 0.562, "formation_energy_eV_per_atom": -1.375, "structure_is_by_analogy": true}, {"formula": "Ba3As4", "space_group": "Fdd2", "share_of_atoms": 0.438, "formation_energy_eV_per_atom": -1.213, "structure_is_by_analogy": true}], "energy_above_that_mixture_meV_per_atom": 1}, "notes_on_the_results": {"notes": ["With a gap as narrow as this crystal's, r²SCAN+rVV10 can put the wrong valley lowest, as it does in Ge.", "Through its 6 As, each Ba shares edges with 12 Ba, and corners with 6 Ba (Ba–As–Ba 164 to 167°).", "The relaxed crystal is itself among the listed phases, one built by analogy with a form of SrAs.", "No moments survive from a start with parallel spins.", "The band gap is indirect, from Γ to A. The least direct gap lies at A.", "At its size, the gap in r²SCAN+rVV10 is typically 20 to 40% too narrow, by our tests, and can be under half the real one."]}, "run_times": {"relaxation_and_ground_state": ["The learned potential PET-MAD, first guess at the structure, which DFT may not use (12 atoms): 12 s on 4 vCPUs (AMD EPYC).", "r²SCAN+rVV10 single point (12 atoms, 36 k-points, spin-polarised): 19 s on 4 vCPUs (AMD EPYC).", "r²SCAN+rVV10 relaxation, 2 runs (12 atoms): 10 s (150 k-points, 2 steps) and 13 s (80 k-points, 5 steps) on 16 vCPUs (AMD EPYC).", "r²SCAN+rVV10 single point with band energies (12 atoms, 80 k-points, bands at 35 k-points): 15 s on 16 vCPUs (AMD EPYC).", "r²SCAN+rVV10 single point with band energies (12 atoms, 80 k-points, bands at 6 k-points): 15 s on 4 vCPUs (AMD EPYC).", "Together these used 13 vCPU-minutes."]}}